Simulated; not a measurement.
{"formula": "Cu4AgAu", "space_group": "F-43m", "property": "relaxed structure and formation energy", "method": {"name": "r²SCAN", "program": "dft", "known_error": "On alloys and other crystals with few anions or none in our tests, it missed measured formation enthalpies by 0.05 eV per atom and volumes by 1.5% on average. Its competing phases and elements may have used any of our builds. Put on one zero, their energies agreed within 0.13 meV per atom in nine of ten, but about one magnetic run in fifty ended in another state."}, "notes": ["A learned potential took the relaxation's first steps, and DFT finished it. No distortion of lower symmetry was looked for, except any that an order of spins or orbitals brings, so the crystal may be unstable against one.", "The values with spin–orbit coupling rest on a further run, with no atom moved. All the others leave it out.", "The hull is built from a list of measured and predicted phases of these elements, in the same method. Most of those were relaxed by a learned potential and then loosely by DFT, which in a few left the potential's cell as it was.", "In our tests the cohesive energies of 22 transition metals missed by 0.4 eV per atom on average, and a compound carries its elements' errors in proportion.", "The states at the Fermi level are averaged over about 0.1 eV.", "The formation energy is relative to fcc Cu, fcc Ag and fcc Au.", "Our list of phases has no other structure of this formula, so none was compared."], "values": {"formation_energy_eV_per_atom": 0.033, "energy_above_hull_meV_per_atom": 64, "cohesive_energy_eV_per_atom": 3.61, "band_gap_eV": 0.0, "states_at_fermi_level_per_eV_per_atom": 0.3, "unenhanced_sommerfeld_coefficient_mJ_per_K2_per_mol_of_atoms": 0.71, "density_g_per_cm3": 11.47, "volume_Å3_per_atom": 13.49, "magnetic_order": "none", "formation_energy_with_spin_orbit_eV_per_atom": 0.032, "band_gap_with_spin_orbit_eV": 0.0, "states_at_fermi_level_with_spin_orbit_per_eV_per_atom": 0.3, "dimensions_of_bonding": 3, "is_polar": false, "nearest_neighbours_Å": {"Cu–Cu": 2.43, "Cu–Ag": 2.85, "Cu–Au": 2.85}, "neighbours": {"Cu": "6 Cu at 2.43 Å, 3 Au at 2.85 Å and 3 Ag at 2.85 Å [icosahedron]", "Ag": "12 Cu at 2.85 Å and 4 Au at 2.97 Å", "Au": "12 Cu at 2.85 Å and 4 Ag at 2.97 Å"}, "lowest_mixture_of_other_formulas": [{"formula": "Cu3Au", "space_group": "Pm-3m", "share_of_atoms": 0.444, "formation_energy_eV_per_atom": -0.041, "structure_is_from": "the Materials Project"}, {"formula": "Cu", "share_of_atoms": 0.333}, {"formula": "Ag3Au", "space_group": "Pm-3m", "share_of_atoms": 0.222, "formation_energy_eV_per_atom": -0.059, "structure_is_from": "the Materials Project"}], "energy_above_that_mixture_meV_per_atom": 64}, "structure": {"cell": {"a": 6.867}, "sites": [["Cu", "16e", 0.625, 0.625, 0.625], ["Ag", "4a", 0, 0, 0], ["Au", "4c", 0.25, 0.25, 0.25]], "relaxed_in": "r²SCAN", "before_relaxation": {"source": "a calculated one from the Alexandria database", "space_group": "F-43m", "cell": {"a": 6.96}, "sites": [["Cu", "16e", 0.625, 0.625, 0.625], ["Ag", "4a", 0, 0, 0], ["Au", "4c", 0.25, 0.25, 0.25]]}}, "notes_on_the_results": {"notes": ["No lower state came from starting with parallel spins."]}, "run_times": {"relaxation_and_ground_state": ["The learned potential PET-MAD, first guess at the structure, which DFT may not use (6 atoms): 13 s on 4 vCPUs (AMD EPYC).", "r²SCAN single point, 5 runs (6 atoms): from 3 s (432 k-points, light settings) to 13 s (10×10×10 k-mesh) on 4 vCPUs (AMD EPYC), summing to 41 s.", "r²SCAN relaxation (6 atoms, 8×8×8 k-mesh, 5 steps): 11 s on 4 vCPUs (AMD EPYC).", "r²SCAN single point with band energies (6 atoms, 8×8×8 k-mesh, bands at 108 k-points): 13 s on 4 vCPUs (AMD EPYC).", "r²SCAN single point with density of states (6 atoms, 6×6×6 k-mesh, 12×12×12 k-mesh for the density of states): 7 s on 4 vCPUs (AMD EPYC).", "r²SCAN+SOC single point with density of states (6 atoms, 6×6×6 k-mesh, 12×12×12 k-mesh for the density of states): 11 s on 16 vCPUs (AMD EPYC).", "Together these used 8.6 vCPU-minutes."]}}